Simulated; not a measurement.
{"formula": "HfTiAs", "space_group": "I4/mmm", "property": "plasma frequency and Fermi velocity", "method": {"name": "r²SCAN", "program": "The DFT code and BoltzTraP2 26.3.1", "known_error": "In our tests on 28 metals, its plasma frequencies missed the measured ones by 13% in the median and were mostly too high, most of all in the magnets Fe and FeSn, at 1.7 and 2.6 times the measured."}, "notes": ["BoltzTraP2 interpolated the bands from 1183 irreducible k-points. The sums over the Fermi surface are at 300 K, without spin–orbit coupling. The plasma frequency is Drude's, unscreened. All electrons are taken to have one mean free path λ, which isn't calculated. Correlations that make electrons heavier are left out."], "caution": "The crystal's structure or ground state is in some doubt; see the notes after the results.", "values": {"plasma_frequency_eV": 3.75, "rms_fermi_velocity_1e5_m_per_s": 4.63, "resistivity_times_mean_free_path_1e-16_ohm_m2": 16.8, "lowest_plasma_frequency_eV": 2.13, "highest_plasma_frequency_eV": 4.34, "resistivity_times_mean_free_path_along_best_axis_1e-16_ohm_m2": 12.7, "resistivity_times_mean_free_path_along_worst_axis_1e-16_ohm_m2": 48.5}, "structure": {"cell": {"a": 3.746, "c": 14.742}, "sites": [["Hf", "4e", 0, 0, 0.1799], ["Ti", "4c", 0, 0.5, 0], ["As", "4e", 0, 0, 0.3696]], "relaxed_in": "r²SCAN", "starting_structure": "a calculated one from the Open Quantum Materials Database"}, "ground_state": {"method": "r²SCAN", "program": "dft", "energy_above_hull_meV_per_atom": 6, "magnetic_order": "none"}, "notes_on_the_results": {"notes": ["The plasma frequency is 4.34 eV in the ab plane and 2.13 along c, with a root mean square of 3.75. On their own k-mesh, these sums have 0.43 states per eV and atom at the Fermi level.", "The resistivity times λ is 12.7 × 10⁻¹⁶ Ω m² in the ab plane and 48.5 along c, with a harmonic mean of 16.8.", "The remaining notes are on the crystal's structure and ground state.", "The crystal lies 6 meV per atom above another structure of this formula, one from OQMD in space group Pnma."]}, "run_times": {"this_property": ["r²SCAN single point with band energies, 5 runs (6 atoms, 512 k-points): from 13 s (bands at 87 k-points) to 26 s (bands at 320 k-points) on 4 vCPUs (AMD EPYC), summing to 1.7 min.", "r²SCAN single point with band energies, 2 runs (6 atoms, 512 k-points): 11 s (bands at 525 k-points) and 14 s (bands at 1,183 k-points) on 16 vCPUs (AMD EPYC).", "BoltzTraP2, band interpolation and Boltzmann transport, 4 runs (6 atoms, 4 bands): from 4 s (87 irreducible k-points) to 12 s (1,183 irreducible k-points) on 4 vCPUs (AMD EPYC), summing to 26 s.", "Together these used 15 vCPU-minutes."]}}